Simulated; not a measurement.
{"title": "The residual resistivity of Ta (bcc) with I on sites of Ta, 6.0 for each 100 of all its sites", "composition, at.%": {"Ta": 94.0, "I": 6.0}, "the perfect crystal": "Ta (bcc), Im-3m (229)", "series": ["The residual resistivity of Ta (bcc) with I on sites of Ta", "The residual resistivity of Ta (bcc) with defects, about 6 for each 100 of all the crystal's sites", "The residual resistivity of metals with I on sites of the host, about 6 for each 100 of all the crystal's sites"], "method": "The Kubo–Greenwood formula, summed by our own script on the levels and velocities of plane-wave PAW DFT in VASP 6.6.1, in r²SCAN, PBEsol and LDA, all on structures that PBEsol relaxed at 400 eV on 2×2×2 k-points. Each method has one self-consistent run on each cell, on 8 other inequivalent k-points, at 400 eV, with a Gaussian smearing of 0.1 eV and the PBE PAW datasets I and Ta. The runs have no spin, and no moments were tried. A periodic cell conducts perfectly by itself, so each one's conductivity, as a mean over directions, was summed with an added scattering rate η of 0.1 to 0.5 eV (a Lorentzian's half width), and fitted to 1/(ρ + aη) + cη. The result is the cells' mean ρ, and the extrapolation is our own. The atoms are at rest, so it leaves out phonons, as well as grain boundaries, surfaces, spin–orbit coupling and localisation beyond the cell.", "structures found by": "Three supercells of different shapes each had 200 Ta sites. In each, 12 random Ta atoms were replaced by I. Each cell was shaken and relaxed on the learned potential PET-MAD, and PBEsol then relaxed its atoms and its cell. The disorder is frozen in, and wasn't annealed. We didn't calculate whether the crystal would hold so much, or would hold it in this form, so a real film may instead have other defects, clusters or a second phase.", "our tests": "We compared about 680 of our results with about 3 defects for each 100 sites, in PBEsol, with the dilute limit by another method and program, which they needn't match exactly. In hosts with ample carriers, about 530 defects with no spin gave a median of 0.99 times that limit, with four fifths between 0.78 and 1.22 times, and all between 0.3 and 2.5. Another 70 weak scatterers, whose limit is under 5 µΩ·cm, gave 0.8 to 2.3 times, and 34 that were run with spin 0.2 to 1.9. In semimetals and other hosts with few carriers, 46 gave 0.1 to 3.3 times. That leaves out the cases that we call unresolved and ten whose guests lay in another place, and no larger amount was compared. The functionals share these errors, so their spread is no bound on them.", "lab check": "This method narrowly passed its lab check on crystals. r²SCAN (or PBEsol, for three with moments) was off by a factor of 1.32 on average, where our limit for passing is 1.35, against the measured residual resistivities of 21 crystals with 2 to 26% of vacancies or solutes. It gave 0.6 to 1.3 times the measured value, but 3.5 times for one nitride whose perfect crystal is unstable. It put in the right order all ten pairs that differ only in amount, and whose measured values differ by over 20%. None had interstitials or exchanged atoms, and none was of NiAl, TiN, Ru, Mo, Rh or Ir.", "results": {"r²SCAN": {"the residual resistivity, in µΩ·cm": 45.3, "the same from each cell alone, µΩ·cm": [49.4, 41.2, 45.4], "the same from η of 0.2 to 0.6 eV, µΩ·cm": 46.3, "the same for the perfect crystal, which should give zero, µΩ·cm": 0.0, "states at the Fermi level, per eV and atom": 1.0, "the perfect crystal's states there": 1.2}, "PBEsol": {"the residual resistivity, in µΩ·cm": 42.4, "the same from each cell alone, µΩ·cm": [45.2, 38.8, 43.2], "the same from η of 0.2 to 0.6 eV, µΩ·cm": 43.4, "the same for the perfect crystal, which should give zero, µΩ·cm": 0.0, "states at the Fermi level, per eV and atom": 1.1, "the perfect crystal's states there": 1.3}, "LDA": {"the residual resistivity, in µΩ·cm": 41.7, "the same from each cell alone, µΩ·cm": [44.1, 38.2, 42.9], "the same from η of 0.2 to 0.6 eV, µΩ·cm": 42.7, "the same for the perfect crystal, which should give zero, µΩ·cm": 0.0, "states at the Fermi level, per eV and atom": 1.1, "the perfect crystal's states there": 1.3}}, "the methods' range, as % of their mean": 8, "the resistivity over the number of defects for each 100 of all the sites, µΩ·cm": {"r²SCAN": 7.5, "PBEsol": 7.1, "LDA": 7.0}, "each element's rough share of the states at the Fermi level within the atoms' spheres, in r²SCAN, %": {"Ta": 99, "I": 1}, "the relaxed cells, in PBEsol": {"density, g/cm³": 16.6, "the perfect crystal's density, g/cm³": 17.1, "swelling over the perfect crystal with as many sites, % by volume (unsure by 0.5 points or more)": 1.6, "the largest principal strain of any cell against the perfect crystal, at equal volumes, % (unsure by up to 2 points)": 0.3, "rms move of the atoms from their sites, Å": 0.07, "shortest and typical distance from an atom of the first element to the nearest of the second, Å": {"I–I": [3.25, 3.8], "I–Ta": [2.72, 2.83], "Ta–Ta": [2.69, 2.79]}}, "the first cell": {"vectors, Å": [[-3.291, -6.589, -13.167], [3.284, -13.154, 6.573], [-14.791, -1.646, 4.933]], "atoms, Å": [["I", -4.99, -18.16, -4.98], ["I", -8.24, -18.09, 1.63], ["I", -1.78, -14.94, -1.8], ["I", 0.11, -13.05, 0.11], ["I", -9.86, -10.01, -0.07], ["I", -9.83, -6.48, -0.03], ["I", -9.84, -13.14, 6.59], ["I", -1.66, -4.96, -1.78], ["I", 0.01, -9.84, 3.33], ["I", -4.98, -8.2, 4.97], ["I", -1.66, -4.91, 1.74], ["I", -11.51, -4.93, 4.94], ["Ta", -9.86, -19.74, -3.3], ["Ta", -8.25, -18.1, -4.95], ["Ta", -6.59, -16.45, -6.6], ["Ta", -6.64, -19.79, -3.25], ["Ta", -3.25, -16.41, -6.59], ["Ta", -1.6, -14.76, -8.18], ["Ta", -1.62, -18.1, -4.96], ["Ta", -14.79, -14.8, -4.95], ["Ta", -13.11, -13.19, -6.56], ["Ta", -14.79, -18.1, -1.64], ["Ta", -13.14, -16.46, -3.29], ["Ta", -11.5, -14.83, -4.93], ["Ta", -9.92, -13.11, -6.54], ["Ta", -8.23, -11.5, -8.22], ["Ta", -6.64, -9.81, -9.81], ["Ta", -4.94, -8.21, -11.51], ["Ta", -13.13, -19.75, -0.01], ["Ta", -11.5, -18.09, -1.65], ["Ta", -9.85, -16.44, -3.29], ["Ta", -8.23, -14.81, -4.94], ["Ta", -6.55, -13.1, -6.54], ["Ta", -4.94, -11.52, -8.2], ["Ta", -3.24, -9.83, -9.84], ["Ta", -8.23, -18.1, -1.68], ["Ta", -6.62, -16.41, -3.26], ["Ta", -4.95, -14.78, -4.95], ["Ta", -3.28, -13.16, -6.59], ["Ta", -1.64, -11.51, -8.23], ["Ta", -4.94, -18.1, -1.62], ["Ta", -3.35, -16.52, -3.35], ["Ta", -1.66, -14.82, -4.98], ["Ta", 0.06, -16.5, -3.35], ["Ta", -16.47, -9.84, -6.55], ["Ta", -14.79, -8.21, -8.24], ["Ta", -14.8, -11.53, -4.93], ["Ta", -13.1, -9.84, -6.54], ["Ta", -11.53, -8.25, -8.22], ["Ta", -14.78, -14.8, -1.64], ["Ta", -13.17, -13.19, -3.31], ["Ta", -11.52, -11.52, -4.93], ["Ta", -9.86, -9.88, -6.59], ["Ta", -8.23, -8.23, -8.22], ["Ta", -6.53, -6.62, -9.83], ["Ta", -13.14, -16.46, -0.01], ["Ta", -11.52, -14.81, -1.67], ["Ta", -9.87, -13.17, -3.32], ["Ta", -8.22, -11.52, -4.94], ["Ta", -6.57, -9.87, -6.58], ["Ta", -4.92, -8.24, -8.22], ["Ta", -3.3, -6.58, -9.86], ["Ta", -11.52, -18.1, 1.63], ["Ta", -9.9, -16.41, -0.05], ["Ta", -8.24, -14.8, -1.64], ["Ta", -6.57, -13.18, -3.31], ["Ta", -4.93, -11.48, -4.94], ["Ta", -3.29, -9.87, -6.59], ["Ta", -16.43, -9.87, -3.29], ["Ta", -6.54, -16.42, -0.06], ["Ta", -4.95, -14.81, -1.67], ["Ta", -3.33, -13.09, -3.34], ["Ta", -1.65, -11.51, -4.95], ["Ta", -3.33, -16.51, 0.05], ["Ta", 0.01, -13.14, -3.39], ["Ta", 0.01, -16.53, 0.01], ["Ta", -14.8, -8.24, -4.94], ["Ta", -13.19, -6.62, -6.62], ["Ta", -14.8, -11.52, -1.66], ["Ta", -13.17, -9.89, -3.32], ["Ta", -11.49, -8.25, -4.93], ["Ta", -9.84, -6.63, -6.64], ["Ta", -13.16, -13.16, -0.02], ["Ta", -11.59, -11.6, -1.71], ["Ta", -9.86, -9.89, -3.32], ["Ta", -8.22, -8.23, -4.94], ["Ta", -6.57, -6.59, -6.59], ["Ta", -4.94, -4.98, -8.24], ["Ta", -13.09, -16.48, 3.25], ["Ta", -11.51, -14.8, 1.62], ["Ta", -9.86, -13.2, -0.01], ["Ta", -8.15, -11.59, -1.73], ["Ta", -6.57, -9.88, -3.31], ["Ta", -4.95, -8.25, -4.96], ["Ta", -3.29, -6.59, -6.6], ["Ta", -9.92, -16.39, 3.31], ["Ta", -8.22, -14.78, 1.63], ["Ta", -6.57, -13.16, -0.02], ["Ta", -4.93, -11.51, -1.66], ["Ta", -3.29, -9.86, -3.31], ["Ta", -1.65, -8.23, -4.95], ["Ta", -6.54, -16.42, 3.3], ["Ta", -4.93, -14.8, 1.63], ["Ta", -3.36, -13.16, -0.01], ["Ta", -1.67, -11.44, -1.68], ["Ta", -14.79, -11.52, 1.64], ["Ta", -1.68, -14.81, 1.69], ["Ta", 1.67, -14.86, 1.68], ["Ta", -16.44, -6.59, -3.3], ["Ta", -14.8, -8.24, -1.65], ["Ta", -13.19, -6.62, -3.26], ["Ta", -13.15, -9.88, -0.02], ["Ta", -11.57, -8.21, -1.73], ["Ta", -9.82, -6.64, -3.28], ["Ta", -8.21, -4.95, -4.93], ["Ta", -13.12, -13.15, 3.23], ["Ta", -11.55, -11.54, 1.69], ["Ta", -8.15, -8.23, -1.7], ["Ta", -6.56, -6.58, -3.3], ["Ta", -4.93, -4.95, -4.94], ["Ta", -11.5, -14.83, 4.9], ["Ta", -9.86, -13.15, 3.25], ["Ta", -8.18, -11.56, 1.67], ["Ta", -6.56, -9.87, -0.02], ["Ta", -4.95, -8.23, -1.66], ["Ta", -3.34, -6.65, -3.36], ["Ta", -1.64, -4.94, -4.97], ["Ta", -9.85, -16.47, 6.56], ["Ta", -8.18, -14.83, 4.89], ["Ta", -6.57, -13.17, 3.28], ["Ta", -4.94, -11.51, 1.63], ["Ta", -3.28, -9.86, -0.01], ["Ta", -1.65, -8.25, -1.65], ["Ta", -4.95, -14.8, 4.91], ["Ta", -3.29, -13.15, 3.28], ["Ta", -1.74, -11.51, 1.63], ["Ta", -0.01, -9.84, -0.02], ["Ta", -1.66, -14.79, 4.92], ["Ta", -0.01, -13.16, 3.3], ["Ta", -13.08, -13.13, 6.6], ["Ta", -14.8, -4.95, -1.65], ["Ta", -14.74, -8.29, 1.56], ["Ta", -13.16, -6.58, -0.02], ["Ta", -11.55, -4.89, -1.67], ["Ta", -13.15, -9.88, 3.28], ["Ta", -11.55, -8.22, 1.71], ["Ta", -8.16, -4.88, -1.71], ["Ta", -6.57, -3.29, -3.3], ["Ta", -11.53, -11.48, 4.9], ["Ta", -9.85, -9.87, 3.32], ["Ta", -8.16, -8.23, 1.67], ["Ta", -6.55, -6.57, -0.01], ["Ta", -4.95, -4.94, -1.65], ["Ta", -3.36, -3.24, -3.35], ["Ta", -11.54, -14.82, 8.24], ["Ta", -8.17, -11.47, 4.88], ["Ta", -6.58, -9.89, 3.25], ["Ta", -4.94, -8.23, 1.61], ["Ta", -3.34, -6.62, 0.0], ["Ta", -8.16, -14.84, 8.26], ["Ta", -6.56, -13.15, 6.57], ["Ta", -4.94, -11.54, 4.92], ["Ta", -3.31, -9.89, 3.26], ["Ta", -1.7, -8.21, 1.61], ["Ta", 0.04, -6.64, 0.01], ["Ta", -3.36, -13.2, 6.53], ["Ta", -1.7, -11.53, 4.94], ["Ta", 0.04, -13.19, 6.53], ["Ta", 1.69, -11.54, 4.98], ["Ta", -14.73, -4.9, 1.61], ["Ta", -13.16, -6.63, 3.25], ["Ta", -11.55, -4.89, 1.66], ["Ta", -9.86, -3.25, 0.0], ["Ta", -13.1, -9.84, 6.56], ["Ta", -11.5, -8.24, 4.92], ["Ta", -9.82, -6.63, 3.29], ["Ta", -8.18, -4.88, 1.68], ["Ta", -6.56, -3.29, -0.01], ["Ta", -11.49, -11.45, 8.29], ["Ta", -9.85, -9.84, 6.58], ["Ta", -8.24, -8.22, 4.93], ["Ta", -6.6, -6.52, 3.25], ["Ta", -4.94, -4.93, 1.65], ["Ta", -3.36, -3.24, 0.0], ["Ta", -1.65, -1.65, -1.65], ["Ta", -9.85, -13.14, 9.9], ["Ta", -8.18, -11.49, 8.26], ["Ta", -6.64, -9.93, 6.63], ["Ta", -3.29, -6.6, 3.31], ["Ta", -0.02, -3.21, -0.01], ["Ta", -1.65, -8.18, 4.98], ["Ta", 0.04, -6.6, 3.35], ["Ta", -13.18, -3.23, 3.26], ["Ta", -13.17, -6.63, 6.62], ["Ta", -9.81, -3.28, 3.27], ["Ta", -8.21, -1.64, 1.63], ["Ta", -8.18, -4.93, 4.93], ["Ta", -6.56, -3.27, 3.29], ["Ta", -4.94, -1.64, 1.64], ["Ta", -18.06, -8.25, -8.21]]}, "run_times": ["relaxations with the learned potential PET-MAD, and not DFT, 4 runs (200 atoms): 20 to 104 s each on 4 vCPUs (AMD EPYC, Intel Xeon).", "PBEsol relaxation, in VASP, 7 runs (200 atoms): 259 to 3,255 s each on 32 vCPUs (AMD EPYC, Intel Xeon).", "r²SCAN single point with optical matrix elements, in VASP, 6 runs (200 atoms): 2,542 to 12,717 s each on 32 vCPUs (AMD EPYC, Intel Xeon).", "PBEsol single point with optical matrix elements, in VASP, 6 runs (200 atoms): 925 to 4,416 s each on 32 vCPUs (AMD EPYC, Intel Xeon).", "LDA single point with optical matrix elements, in VASP, 6 runs (200 atoms): 1,363 to 3,679 s each on 32 vCPUs (AMD EPYC, Intel Xeon)."]}